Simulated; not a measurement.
{"formula": "Pa2ClF8", "space_group": "C2/m", "property": "relaxed structure and formation energy", "method": {"name": "r²SCAN", "program": "dft", "known_error": "On compounds of Pa to Cm in our tests, with or without rVV10, it missed over 50 measured formation enthalpies by 0.07 to 0.08 eV per atom and 147 volumes by 2.2% on average. Its competing phases and elements may have used any of our builds. Put on one zero, their energies agreed within 0.13 meV per atom in nine of ten, but about one magnetic run in fifty ended in another state."}, "notes": ["The values with spin–orbit coupling rest on a further run, with no atom moved and the spins started along c. All the others leave it out. With Pa to Cm we haven't tested the coupling's effect on the formation energy against measurement, and it can differ much between functionals and between programs.", "The hull is built from a list of measured and predicted phases of these elements, in the same method. Most of those were relaxed by a learned potential and then loosely by DFT, which in a few left the potential's cell as it was.", "In our tests the cohesive energies of Th to Cm missed by up to 1 eV per atom.", "The states at the Fermi level are averaged over about 0.1 eV.", "A label such as F1 counts that element's sites, in the structure's order.", "The formation energy is relative to tetragonal Pa, Cl₂ molecules and F₂ molecules.", "Our list of phases has no other structure of this formula, so none was compared.", "Few compounds of Pa have been made, so a missing competing phase is likelier than usual.", "A partly filled 5f shell has several states in r²SCAN, and a calculation can end in one that is up to 0.1 eV per atom above the lowest, with another gap and another ranking of the magnetic orders.", "The moments on protactinium are the spins alone, without the orbital moment, which opposes the spin and is usually as large or larger. The real moments on protactinium, and their order, may be quite different, or they may vanish.", "Protactinium has no stable isotope, so this crystal is radioactive.", "r²SCAN can give a metal moments that are too large, or that the real one lacks, and can choose the wrong order."], "caution": "Some of these results are doubtful; see the notes after them.", "values": {"formation_energy_eV_per_atom": -3.813, "energy_above_hull_meV_per_atom": 99, "cohesive_energy_eV_per_atom": 5.73, "band_gap_eV": 0.0, "states_at_fermi_level_per_eV_per_atom": 0.46, "unenhanced_sommerfeld_coefficient_mJ_per_K2_per_mol_of_atoms": 1.08, "density_g_per_cm3": 4.82, "volume_Å3_per_atom": 20.36, "magnetic_order": "ferromagnetic", "kind_of_order_is_decided_in_this_method": false, "net_moment_μB_per_formula_unit": 1.0, "formation_energy_with_spin_orbit_eV_per_atom": -3.826, "band_gap_with_spin_orbit_eV": 0.0, "states_at_fermi_level_with_spin_orbit_per_eV_per_atom": 0.53, "dimensions_of_bonding": 3, "is_polar": false, "nearest_neighbours_Å": {"Pa–F": 2.02, "Pa–Cl": 2.77}, "neighbours": {"Pa": "7 F at 2.02 to 2.39 Å and 1 Cl at 2.77 Å", "Cl": "2 Pa at 2.77 Å (180° apart)", "F1": "2 Pa at 2.27 and 2.36 Å (118° apart)", "F2": "1 Pa at 2.02 Å", "F3": "2 Pa at 2.21 and 2.39 Å (116° apart)"}, "shortest_distances_of_other_pairs_Å": {"Pa–Pa": 3.9}, "lowest_mixture_of_other_formulas": [{"formula": "Pa2F9", "space_group": "I-43m", "share_of_atoms": 0.889, "formation_energy_eV_per_atom": -4.128, "structure_is_by_analogy": true}, {"formula": "PaCl5", "space_group": "C2/c", "share_of_atoms": 0.061, "formation_energy_eV_per_atom": -2.12, "structure_is_from": "the Materials Project"}, {"formula": "PaCl4", "space_group": "I4_1/amd", "share_of_atoms": 0.051, "formation_energy_eV_per_atom": -2.242, "structure_is_from": "the Materials Project"}], "energy_above_that_mixture_meV_per_atom": 99}, "structure": {"cell": {"a": 9.216, "b": 7.095, "c": 7.491, "beta": 113.9}, "sites": [["Pa", "4i", 0.1695, 0, 0.4017], ["Cl", "2a", 0, 0, 0], ["F", "4i", 0.1029, 0, 0.6621], ["F", "4i", 0.3462, 0, 0.3069], ["F", "8j", 0.1371, 0.3074, 0.3562]], "relaxed_in": "r²SCAN", "before_relaxation": {"source": "a calculated one from the Alexandria database", "space_group": "C2/m", "cell": {"a": 9.359, "b": 7.143, "c": 7.44, "beta": 113.52}, "sites": [["Pa", "4i", 0.1694, 0, 0.4016], ["Cl", "2a", 0, 0, 0], ["F", "4i", 0.1025, 0, 0.6631], ["F", "4i", 0.3405, 0, 0.2974], ["F", "8j", 0.1368, 0.3067, 0.3566]]}}, "notes_on_the_results": {"notes": ["DFT reaches this structure both by itself and after a learned potential has taken the relaxation's first steps. No distortion of lower symmetry was looked for, except any that an order of spins or orbitals brings, so the crystal may be unstable against one.", "Through its 1 Cl and 7 F, Pa shares edges with 3 Pa, and a corner with 1 Pa.", "The magnetic order is undecided, since the lowest states are too close to rank with confidence.", "Any gap is under 0.05 eV. Its Fermi level lies about 0.2 eV above a gap of about 2.7 eV, with 1 electron between them for every 11 atoms, and about 0.2 eV below a gap of about 0.4 eV, with 1 hole between them for every 11 atoms. r²SCAN puts the filled 5f levels of protactinium too high and the empty ones too low, which can close a gap, and then makes its magnetic order unreliable. Such salts are usually insulators, so the real crystal may well have a gap."]}, "run_times": {"relaxation_and_ground_state": ["The learned potential PET-MAD, first guess at the structure, which DFT may not use (11 atoms): 15 s on 4 vCPUs (AMD EPYC).", "r²SCAN single point, 10 runs (11 atoms): from 9 s (98 k-points, light settings) to 24 s (96 k-points, spin-polarised, light settings) on 4 vCPUs (Intel Xeon), summing to 2.8 min.", "r²SCAN single point, 15 runs (spin-polarised): from 5 s (22 atoms, 49 k-points, light settings) to 9.4 min (44 atoms, 144 k-points) on 16 vCPUs, summing to 13 min.", "r²SCAN relaxation, 2 runs (11 atoms, spin-polarised): 12 s (75 k-points, 5 steps) and 24 s (192 k-points, 7 steps) on 16 vCPUs (Intel Xeon).", "r²SCAN single point with band energies, 2 runs (11 atoms, 576 k-points, spin-polarised): 37 s (bands at 23 k-points) and 40 s (bands at 298 k-points) on 16 vCPUs (Intel Xeon).", "r²SCAN single point with density of states (11 atoms, 98 k-points, 784-point k-mesh for the density of states, spin-polarised): 24 s on 16 vCPUs (Intel Xeon).", "r²SCAN+SOC single point with density of states (11 atoms, 98 k-points, 784-point k-mesh for the density of states): 93 s on 16 vCPUs (AMD EPYC).", "Together these used 4.7 vCPU-hours."]}}